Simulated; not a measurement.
{"formula": "MnO(PO4)", "space_group": "C2/c", "property": "relaxed structure and formation energy", "method": {"name": "r²SCAN+U (U = 1.7 eV on Mn)", "program": "dft", "known_error": "On oxides and halides with a U in our tests, it missed measured formation enthalpies by 0.03 eV per atom and volumes by 1% on average. Its competing phases and elements may have used any of our builds. Put on one zero, their energies agreed within 0.13 meV per atom in nine of ten, but about one magnetic run in fifty ended in another state."}, "notes": ["The hull is built from a list of measured and predicted phases of these elements, in the same method. Most of those were relaxed by a learned potential and then loosely by DFT, which in a few left the potential's cell as it was.", "The energies of the metals with a U, and of O₂, F₂ and Cl₂, each have a shift that is fitted to measured formation enthalpies.", "A label such as O1 counts that element's sites, in the structure's order.", "The formation energy is relative to Mn's fitted energy, black P (measured enthalpies usually start from red P or else from white P, which lies higher) and O₂'s fitted energy.", "A non-collinear magnetic order, of which none was calculated, may be lower.", "Its gap is called direct or indirect in the zone of the magnetic cell, which is twice as large as the crystal's primitive cell and folds its bands.", "In our tests on oxides, the gap in r²SCAN with a U missed measured ones by 0.5 eV on average, and was about as often too wide as too narrow.", "r²SCAN+U can choose the wrong magnetic order, or give one to a crystal that really has none."], "caution": "Some of these results are doubtful; see the notes after them.", "values": {"formation_energy_eV_per_atom": -1.841, "energy_above_hull_meV_per_atom": 165, "band_gap_eV": 0.6, "gap_is_direct": false, "least_direct_gap_eV": 0.62, "density_g_per_cm3": 3.58, "volume_Å3_per_atom": 10.99, "magnetic_order": "antiferromagnetic", "kind_of_order_is_decided_in_this_method": true, "net_moment_μB_per_formula_unit": 0.0, "dimensions_of_bonding": 3, "is_polar": false, "nearest_neighbours_Å": {"P–O": 1.53, "Mn–O": 1.86}, "neighbours": {"Mn": "6 O (2 at 1.86, 2 at 1.87 and 2 at 1.89 Å) [MnO₆ octahedron]", "P": "4 O (2 at 1.53 and 2 at 1.54 Å)", "O1": "2 Mn at 1.89 Å (142° apart)", "O2": "1 P at 1.54 Å and 1 Mn at 1.86 Å (P–O–Mn 138°)", "O3": "1 P at 1.53 Å and 1 Mn at 1.87 Å (P–O–Mn 140°)"}, "shortest_distances_of_other_pairs_Å": {"Mn–Mn": 3.58}, "lowest_mixture_of_other_formulas": [{"formula": "MnPO4", "space_group": "P2_1/c", "share_of_atoms": 0.857, "formation_energy_eV_per_atom": -2.34, "structure_is_by_analogy": true}, {"formula": "O2", "share_of_atoms": 0.143}], "energy_above_that_mixture_meV_per_atom": 165}, "structure": {"cell": {"a": 7.088, "b": 7.048, "c": 7.063, "beta": 119.26}, "sites": [["Mn", "4c", 0.25, 0.25, 0], ["P", "4e", 0, 0.1249, 0.25], ["O", "4e", 0, 0.6621, 0.25], ["O", "8f", 0.1052, 0.2627, 0.1598], ["O", "8f", 0.1717, 0.0041, 0.4333]], "relaxed_in": "r²SCAN+U (U = 1.7 eV on Mn)", "before_relaxation": {"source": "a calculated one from the Open Quantum Materials Database", "space_group": "C2/c", "cell": {"a": 7.171, "b": 6.823, "c": 7.044, "beta": 120.16}, "sites": [["Mn", "4c", 0.25, 0.25, 0], ["P", "4e", 0, 0.1395, 0.25], ["O", "4e", 0, 0.6642, 0.25], ["O", "8f", 0.1074, 0.2818, 0.163], ["O", "8f", 0.1682, 0.0161, 0.4427]]}}, "notes_on_the_results": {"notes": ["DFT reaches this structure both by itself and after a learned potential has taken the relaxation's first steps. No distortion of lower symmetry was looked for, except any that an order of spins or orbitals brings, so the crystal may be unstable against one.", "Through its 6 O, Mn shares corners with 2 Mn (Mn–O–Mn 142°) and 4 P. Through its 4 O, P shares corners with 4 Mn.", "Another structure of this formula, one built by analogy with a form of VPO₅, in space group Pnma, lies 1 meV per atom above the crystal, which counts as a tie, and has nearly the same volume.", "The relaxed crystal is itself among the listed phases, one built by analogy with a form of VPO₅.", "In its magnetic order, a distortion shifts atoms by up to 0.01 Å, which is averaged out in the structure that is given.", "Occupations of the d shells' natural orbitals, out of 1 for each spin, with U = 1.7 eV on Mn: Mn, majority 0.99 × 2, 0.96, 0.50, 0.46 and minority 0.32, 0.28, 0.15, 0.13, 0.12."]}, "run_times": {"relaxation_and_ground_state": ["The learned potential PET-OMat, first guess at the structure, which DFT may not use (14 atoms): 11 s on 4 vCPUs (AMD EPYC).", "r²SCAN+U single point, 18 runs (14 atoms): from 10 s (64 k-points, spin-polarised) to 26 s (128 k-points, spin-polarised, light settings) on 4 vCPUs (AMD EPYC), summing to 4.4 min.", "r²SCAN+U single point, 23 runs (spin-polarised): from 9 s (14 atoms, 243 k-points) to 43 s (28 atoms, 128 k-points) on 16 vCPUs (AMD EPYC), summing to 7.1 min.", "r²SCAN+U search for the lowest filling of the orbitals, 2 runs (14 atoms, 18 k-points, spin-polarised, light settings): 7 to 9 s each on 4 vCPUs (AMD EPYC).", "r²SCAN+U relaxation, 5 runs (spin-polarised): from 13 s (14 atoms, 64 k-points, 6 steps) to 92 s (28 atoms, 64 k-points, 10 steps) on 16 vCPUs, summing to 3.5 min.", "r²SCAN+U single point with band energies, 2 runs (28 atoms, 144 k-points, spin-polarised): 36 s (bands at 77 k-points) and 73 s (bands at 251 k-points) on 16 vCPUs (AMD EPYC).", "Together these used 3.6 vCPU-hours."]}}